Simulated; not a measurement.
{"formula": "CuMg4Al9Si9O36", "space_group": "P2", "property": "effective masses", "method": {"name": "r²SCAN without spin–orbit coupling or phonons, as the bare bands' conductivity masses, averaged over each edge's carriers at 300 K", "program": "The DFT code and BoltzTraP2 26.3.1", "known_error": "We have no test on bands as narrow as its holes', whose masses depend strongly on the functional, and whose real carriers often hop as small polarons, while in our tests the electrons' masses of 12 semiconductors were 8% off HSE06's."}, "notes": ["A carrier's mass is the harmonic mean over directions.", "The distance to the next band is the least at one k-point, among the states within 0.1 eV of the edge.", "A density-of-states mass gives the effective density of states at 300 K, and can lie under the conductivity mass where a band isn't parabolic.", "Values are capped at 50 mₑ. A heavier mass is only rough, and the interpolation's noise can make it far too light.", "Coordinates of k are in the reciprocal axes of the conventional cell.", "The remaining notes are on the crystal's structure and ground state.", "r²SCAN binds monovalent Cu in oxides too weakly against divalent Cu and the metal, by about 0.1 eV for each Cu atom in our test against measurement. So it makes Cu₂O unstable against CuO and Cu, though the real one is stable.", "r²SCAN puts Cu's and Ag's filled d levels too high, so such a compound's gap is typically 0.8 to 1.5 eV too narrow, and can close."], "values": {"electron_mass_mₑ": 0.78, "electron_masses_by_direction_mₑ": {"at 2° from [10−1]": 0.67, "at 2° from [101]": 0.73, "along b": 1.0}, "electron_density_of_states_mass_mₑ": 0.76, "effective_density_of_conduction_states_at_300_K_per_cm3": 1.6e+19, "conduction_bottom_at": "Γ", "distance_to_the_next_conduction_band_eV": 1.55, "hole_mass_mₑ": "over 50", "hole_masses_by_direction_mₑ": {"at 10° from c": "over 50", "at 10° from the normal to the bc plane": "over 50", "along b": "over 50"}, "hole_density_of_states_mass_mₑ": 21, "effective_density_of_valence_states_at_300_K_per_cm3": 2.5e+21, "valence_top_at": "zone-boundary point k = (0.5, 0.5, −0.5)", "distance_to_the_next_valence_band_eV": 0.48}, "structure": {"cell": {"a": 9.725, "b": 9.417, "c": 9.75, "beta": 119.55}, "sites": [["Cu", "1a", 0, -0.0159, 0], ["Mg", "2e", 0.3398, 0.7351, 0.6769], ["Mg", "2e", 0.3415, 0.2375, 0.6793], ["Al", "1b", 0, 0.2357, 0.5], ["Al", "1b", 0, 0.7375, 0.5], ["Al", "1c", 0.5, 0.2387, 0], ["Al", "1d", 0.5, 0.2413, 0.5], ["Al", "1d", 0.5, 0.7332, 0.5], ["Al", "2e", 0.2576, 0.4868, 0.8923], ["Al", "2e", 0.3541, 0.9868, 0.1014], ["Si", "1c", 0.5, 0.7355, 0], ["Si", "2e", 0.0959, 0.9864, 0.7279], ["Si", "2e", 0.1158, 0.4883, 0.3866], ["Si", "2e", 0.2743, 0.9856, 0.392], ["Si", "2e", 0.3728, 0.4872, 0.2681], ["O", "2e", 0.0598, 0.4968, 0.7551], ["O", "2e", 0.0931, 0.9838, 0.3504], ["O", "2e", 0.1371, 0.1272, 0.6579], ["O", "2e", 0.1389, 0.8449, 0.6594], ["O", "2e", 0.1425, 0.3437, 0.4909], ["O", "2e", 0.147, 0.629, 0.4988], ["O", "2e", 0.1678, 0.9865, 0.9191], ["O", "2e", 0.2466, 0.4893, 0.3311], ["O", "2e", 0.2824, 0.9781, 0.2326], ["O", "2e", 0.2915, 0.4879, 0.0831], ["O", "2e", 0.3469, 0.3421, 0.8592], ["O", "2e", 0.3532, 0.1288, 0.4934], ["O", "2e", 0.354, 0.6404, 0.8721], ["O", "2e", 0.3576, 0.8469, 0.502], ["O", "2e", 0.4673, 0.834, 0.1182], ["O", "2e", 0.4765, 0.1297, 0.1331], ["O", "2e", 0.4838, 0.3471, 0.3462], ["O", "2e", 0.4842, 0.6281, 0.3453]], "relaxed_in": "r²SCAN", "starting_structure": "a calculated one from the Materials Project"}, "ground_state": {"method": "r²SCAN", "program": "dft", "energy_above_hull_meV_per_atom": 36, "magnetic_order": "none"}, "notes_on_the_results": {"notes": ["The valence band comes within 0.02 eV of its top at Γ too.", "Holes, whose edge lies at the zone-boundary point k = (0.5, 0.5, −0.5): 7300 mₑ at 10° from c, 22000 at 10° from the normal to the bc plane and 41000 along b, with a harmonic mean of 15000. Their band comes within 0.02 eV of that edge at Γ, where the gap counts as direct. Their density-of-states mass, with all bands and valleys, is 21.3 mₑ. At the edge's own wavevector, the next band lies 0.49 eV lower. Among the states within 0.1 eV of the edge, that vertical distance falls to about 0.48 eV."]}, "run_times": {"this_property": ["r²SCAN single point with band energies, 6 runs (59 atoms, 16 k-points): from 12 s (bands at 1 k-point) to 4.7 min (bands at 320 k-points) on 16 vCPUs (AMD EPYC), summing to 12 min.", "BoltzTraP2, band interpolation and Boltzmann transport (59 atoms, 3 bands, 279 irreducible k-points): 3 s on 4 vCPUs (AMD EPYC).", "Together these used 3.2 vCPU-hours."]}}